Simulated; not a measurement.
{"formula": "Ba2CaOsO6", "space_group": "Fm-3m", "property": "optical response and colour of a metal", "method": {"name": "r²SCAN", "program": "dft", "known_error": "In our tests on 21 metals, its reflectance near 633 nm missed the measured one by 4 percentage points in the median, but by 19 to 28 in copper, TiN and AuAl₂, and in an earlier test by 38 in VN."}, "notes": ["The spectrum is that of independent particles, without local fields or spin–orbit coupling. The free electrons' damping isn't calculated, but taken as 0.1 eV. The transitions between bands are smeared by 0.1 eV, and their lifetimes, which would smooth peaks and dips, are left out.", "A reflectance is a flat surface's at normal incidence, and the colour is that of its mirror reflection in daylight. They and ε are means over polarisations. The film is free-standing and has that mean ε, and the sunlight is AM1.5G. The sphere is far smaller than the wavelength, and a value for a range is a mean over photon energy.", "These are the figures of the magnetic order that is given, and can change much with that order. The plasma energy and colour can be far off if the moments are false.", "The lowest plasmon is taken as the first energy at which ε₁ rises through zero with an ε₂ under 2, or under 5 if that zero is sharp. The strongest peak of energy loss can lie far higher.", "The remaining notes are on the crystal's structure and ground state.", "Without a U, r²SCAN can turn an insulating oxide or halide with moments into a metal.", "The magnetic orders were compared without spin–orbit coupling, which is strong on Os, and can change which is lowest.", "r²SCAN can give a metal moments that are too large, or that the real one lacks, and can choose the wrong order."], "caution": "The crystal's structure or ground state is in some doubt; see the notes after the results.", "structure": {"cell": {"a": 8.365}, "sites": [["Ba", "8c", 0.25, 0.25, 0.25], ["Ca", "4a", 0, 0, 0], ["Os", "4b", 0.5, 0.5, 0.5], ["O", "24e", 0.2705, 0, 0]], "relaxed_in": "r²SCAN", "starting_structure": "a measured one from the Crystallography Open Database"}, "values": {"unscreened_plasma_energy_of_free_electrons_eV": 1.5, "lowest_plasmon_eV": 0.8, "interband_onset_eV": null, "width_of_clear_window_above_plasmon_eV": 1.67, "reflectance_percent": {"450 nm": 23, "550 nm": 18, "633 nm": 16, "650 nm": 15}, "permittivity_at_633_nm": {"ε1": 5.4, "ε2": 0.1}, "interband_ε2": {"0.5 eV": 1.4, "0.75 eV": 0.23, "1 eV": 0.02, "1.25 eV": 0.0, "1.5 eV": 0.0, "2 eV": 0.09, "3 eV": 3.5, "5 eV": 0.72}, "colour_CIELAB": {"L*": 50, "a*": -1, "b*": -8, "C*": 8}, "sunlight_absorbed_by_an_opaque_piece_percent": 81, "daylight_through_a_10_nm_film_percent": 88, "absorption_of_a_small_sphere_in_water_um2_per_um3": {"400 to 700 nm": 3.8, "700 to 1350 nm": 0.37}, "mean_interband_ε2_from_800_to_2500_nm": 0.19}, "ground_state": {"method": "r²SCAN", "program": "dft", "energy_above_hull_meV_per_atom": 0, "magnetic_order": "ferromagnetic", "kind_of_order_is_decided_in_this_method": false}, "notes_on_the_results": {"notes": ["With the transitions between bands, the lowest plasmon lies at 0.80 eV, where the mean ε₁ rises through zero and ε₂, with the free electrons' part, is 0.58.", "Up to 8 eV, the mean ε₂ of the transitions between bands has local peaks of 6.6 at 3.6 eV and 8.0 at 7.6 eV. It is already over 1 at 0.3 eV, the lowest energy that is looked at, so no onset is given. But it falls under 1 higher up. Counting only energies below 5 eV, it stays there longest from 0.55 eV, and that stretch ends at 2.47 eV. It stays under 1 from the plasmon up to 2.47 eV, which is a clear window of 1.67 eV.", "Between 0.5 and 5 eV, a small sphere of it in water absorbs with its most prominent peak at 0.63 eV, where its cross-section for each volume is 46 μm² per μm³ and ε is −3.3 + 1.4i. The sphere's plasmon needs ε₁ near −3.5 and a small ε₂.", "The remaining notes are on the crystal's structure and ground state.", "The magnetic order is undecided, since the lowest states are too close to rank with confidence.", "The Os ions lie on a symmetry axis and, by a rough count from the net moment, may have their d level partly filled. Uniform strains that split it led to no clearly lower state, but no run started from a Jahn–Teller distortion that alternates from ion to ion. So r²SCAN could have missed a gap that needs such a distortion, or an order of the orbitals or charges."]}, "run_times": {"this_property": ["r²SCAN single point with independent-particle optics (10 atoms, 1,024 k-points, 66 empty bands, spin-polarised): 28 min on 4 vCPUs (AMD EPYC)."]}}